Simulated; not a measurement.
{"formula": "MgZnW2N4", "space_group": "P-3m1", "property": "band gap", "method": {"name": "HSE06, without phonons or spin–orbit coupling, but for the values that name the coupling", "program": "dft", "known_error": "In our tests on 150 semiconductors to which it gave 1 to 4 eV, HSE06 missed the measured gap by 0.3 eV on average, and was up to about 1 eV too narrow in ionic ones."}, "notes": ["HSE06's band edges were sought on its k-mesh, at points where the ground state's bands lie at or near their edges, and where its own levels pointed to a narrower gap. So a place that symmetry doesn't fix is usually taken from those bands, and is only rough.", "The change that spin–orbit coupling makes to the gap is from HSE06 made self-consistent with it.", "Coordinates of k are in the reciprocal axes of the conventional cell."], "structure": {"cell": {"a": 2.901, "c": 10.878}, "sites": [["Mg", "1a", 0, 0, 0], ["Zn", "1b", 0, 0, 0.5], ["W", "2c", 0, 0, 0.2502], ["N", "2d", "1/3", "2/3", 0.1293], ["N", "2d", "1/3", "2/3", 0.3696]], "relaxed_in": "r²SCAN", "starting_structure": "a calculated one from the Open Quantum Materials Database"}, "values": {"band_gap_eV": 1.39, "gap_type": "indirect", "valence_top_at": "Γ", "conduction_bottom_at": "near k = (0.14, 0.14, 0)", "least_direct_gap_eV": 2.59, "least_direct_gap_at": "near k = (0.11, 0, 0)", "band_gap_with_spin_orbit_eV": 1.37, "least_direct_gap_with_spin_orbit_eV": 2.55}, "ground_state": {"method": "r²SCAN", "program": "dft", "energy_above_hull_meV_per_atom": 66, "band_gap_eV": 0.95, "band_gap_with_spin_orbit_eV": 0.93, "magnetic_order": "none"}, "run_times": {"this_property": ["HSE06 single point with band energies, 2 runs (8 atoms): 9 s (72 k-points, bands at 2 k-points) and 16 s (225 k-points, bands at 4 k-points) on 16 vCPUs (AMD EPYC).", "HSE06 single point (8 atoms, 225 k-points): 10 s on 16 vCPUs (AMD EPYC).", "HSE06+SOC single point with band energies (8 atoms, 72 k-points, bands at 2 k-points): 45 s on 16 vCPUs (AMD EPYC).", "Together these used 21 vCPU-minutes."]}}